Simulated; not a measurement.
{"title": "On SnF₄(001), one Sn atom takes 3 acac in exchange for the surface's halide", "sort": "ligand exchange", "process": "A model of a step in thermal atomic layer etching. Materials and reagents are varied systematically, so this pair needn't be a known or workable etch.", "surface": "SnF₄(001). The reacting atom is one of the top Sn atoms, chosen for its low coordination. It starts with 6 F as neighbours, of which 2 F are terminal.", "notation": "Each energy is that of its equation's right side less the left, so it's negative where energy is released. What isn't in square brackets is a gas. acac is acetylacetonate.", "series": [{"series": "On fluorides and fluorinated surfaces, a metal atom takes 3 acac in exchange for the surface's halide", "what_changes": "the surface", "here": "SnF₄(001)"}, {"series": "On SnF₄(001), one Sn atom takes 3 of an anionic ligand in exchange for the surface's halide", "what_changes": "the ligand", "here": "acac"}, {"series": "On SnF₄(001), one Sn atom takes one acac after another", "what_changes": "their number", "here": 3}], "method": {"slab": "The slab was cut from the crystal, at r²SCAN+rVV10's lattice, as a stoichiometric and nonpolar one whose ending the learned potential PET-MAD chose. Both its sides were relaxed in r²SCAN+rVV10 before its lowest atoms were held. For this record DFT relaxed all but the 40 held atoms of the slab's 150 (Sn₃₀F₁₂₀), in a periodic cell of 12.84 by 12.84 Å at 90° (1.65 nm²) that is 30 Å high.", "dft": "Plane-wave PAW DFT in our DFT code, with a cutoff of 570 eV (around which the plane waves fade out), the Γ point alone, Gaussian smearing of 0.02 eV and a dipole correction. Each gas is one molecule in a box, at the same cutoff. Structures were converged on r²SCAN+rVV10's own forces, to 0.03 eV/Å unless a doubt says otherwise, by our optimiser, in which a learned potential only chooses the next point. Each energy is then a single point with a search for lower electronic states, magnetic ones included. The values in HSE06-D3(BJ), rev-vdW-DF2, RPBE and ωB97M-V are such single points on r²SCAN+rVV10's structures, and not those methods' own minima or saddles. RPBE has no dispersion term, so can put a state that dispersion binds, as it does a large adsorbed molecule, far too high.", "search": "Each changed surface was searched with the potential PET-MAD-S 1.6, learned from r²SCAN without spin, with D3(BJ) added, in 432 to 480 relaxations from random starts, short hot dynamics, ligands placed anew and hops of anions. Only forms in which every ligand is whole and bonded to the reacting atom, and no other metal atom has moved by over 1.6 Å, were counted. Those counts include a deeper search, from new starts and with more moves of anions, for the surface with 2 acac on its Sn atom and 2 F fewer, the surface with 3 acac on its Sn atom and 3 F fewer and the surface without its Sn atom and 4 F. The vacancy was also searched without the limit on moves, which gained 0.1 eV at most. More starts were then made from these states' forms and their relatives' (with other ligands, or more or fewer, on this slab or a like one), and most were first relaxed and ranked with a second learned potential. Such a start led DFT to the given form of [the surface with 3 acac on its Sn atom and 3 F fewer]. This record's counts and times leave out that ranking, and the starts that weren't kept. Molecules' shapes and spins were searched with the learned potential OrbMol-v2. DFT relaxed the lowest one or few of each, and its own lowest is given. A lower form may exist.", "crystal": "The bulk crystal is SnF₄ in the space group I4/mmm, relaxed in r²SCAN+rVV10, with a 6×6×7 mesh of k-points."}, "known_errors": ["This sort missed our check against the temperatures at which chlorosilanes and TiCl₄ begin to etch fluoride powders, which tests only an order. Over 17 cases, the energy of an atom's whole removal from one flat face in r²SCAN+rVV10 put 28 of 38 like pairs (74%) in the measured order, where the mark was 75% and chance gives 50%. Those cases rest on seven slabs, and no other ligand or sort of surface was tested.", "A search with twice the effort and another seed led DFT to a form of one of the changed surfaces over 0.1 eV lower in 11 of 46 repeated cases (by up to 1.33 eV). Those repeats were made without any deeper search. On halides, slabs with 1.5 to 2.1 times the atoms changed 12 cases' energies by 0.076 eV on average (2.1% of their mean size), and by at most 0.22. VASP, on the same structures and where it found the same total moments, changed 26 cases' energies by 0.035 eV on average (1.3% of their mean size), and by at most 0.18. A finer k-mesh changed 24 cases' energies by 0.007 eV on average (0.2% of their mean size), and by at most 0.08.", "With two or more ligands on the atom, one search alone can miss a far lower form. ", "Molecules and crystals passed our check of the changes between like cases, against measured or tabulated enthalpies, which include the vibrations that these energies lack. r²SCAN+rVV10's mean errors, with their shares of the enthalpies' mean size, were 0.17 eV (5%) for 19 sublimations of halides, 0.10 eV (9%) for 13 gaseous dimers and adducts, 0.31 eV (33%) for 9 gas reactions that each exchange two to four F for Cl (half of it from InF₃ alone) and 0.33 eV (35%) for 4 reactions that form gaseous acetylacetonates. In the first two groups its values mostly lie above the enthalpies. On r²SCAN+rVV10's structures the four shares were 4, 8, 50 and 52% in HSE06-D3(BJ); 11, 10, 39 and 46% in rev-vdW-DF2; 43, 42, 41 and 53% in RPBE; 4, 5, 35 and 24% in ωB97M-V.", "Energies are electronic ones, extrapolated to no smearing, with no zero-point, thermal or entropy terms and no spin–orbit coupling. They hold for this slab and coverage, and the slab's size wasn't varied for this case.", "These are differences between minima. No barrier was calculated, nor any decomposition of the ligands, and each gas is the one written molecule, though some would condense or form larger ones."], "doubts": ["Some of these results are doubtful; see the notes after them."], "values": [{"quantity": "energy to take up the last ligand from its acid", "definition": "[the surface with 2 acac on its Sn atom and 2 F fewer] + Hacac → [the surface with 3 acac on its Sn atom and 3 F fewer] + HF", "eV": {"r²SCAN+rVV10": 0.54, "HSE06-D3(BJ)": 0.24, "rev-vdW-DF2": 0.51, "RPBE": 0.54}, "agreement": "The 3 methods with dispersion agree on the sign, and span 0.30 eV, or 56% of r²SCAN+rVV10's value. RPBE, without dispersion, has the same sign as r²SCAN+rVV10."}, {"quantity": "energy for the atom to leave with its ligands", "definition": "[the surface with 3 acac on its Sn atom and 3 F fewer] → [the surface without its Sn atom and 4 F] + SnF(acac)₃", "eV": {"r²SCAN+rVV10": 4.15, "HSE06-D3(BJ)": 3.98, "rev-vdW-DF2": 3.48, "RPBE": 1.38, "ωB97M-V": 4.1}, "agreement": "The 4 methods with dispersion agree on the sign, and span 0.67 eV, or 16% of r²SCAN+rVV10's value. RPBE, without dispersion, has the same sign as r²SCAN+rVV10."}, {"quantity": "energy for the atom to leave as its plain halide", "definition": "[the starting surface] → [the surface without its Sn atom and 4 F] + SnF₄", "eV": {"r²SCAN+rVV10": 4.56, "HSE06-D3(BJ)": 4.04, "rev-vdW-DF2": 3.28, "RPBE": 1.47, "ωB97M-V": 4.3}, "agreement": "The 4 methods with dispersion agree on the sign, and span 1.28 eV, or 28% of r²SCAN+rVV10's value. RPBE, without dispersion, has the same sign as r²SCAN+rVV10."}, {"quantity": "energy of the whole removal from this site", "definition": "[the starting surface] + 3 Hacac → [the surface without its Sn atom and 4 F] + SnF(acac)₃ + 3 HF", "eV": {"r²SCAN+rVV10": 4.2, "HSE06-D3(BJ)": 3.86, "rev-vdW-DF2": 3.25, "RPBE": 2.32, "ωB97M-V": 3.85}, "agreement": "The 4 methods with dispersion agree on the sign, and span 0.95 eV, or 23% of r²SCAN+rVV10's value. RPBE, without dispersion, has the same sign as r²SCAN+rVV10."}, {"quantity": "energy of the whole removal from the bulk crystal", "definition": "[one Sn atom's share of the bulk crystal] + 3 Hacac → SnF(acac)₃ + 3 HF", "eV": {"r²SCAN+rVV10": 1.77, "HSE06-D3(BJ)": 1.56, "rev-vdW-DF2": 1.43, "RPBE": 1.15, "ωB97M-V": 1.51}, "agreement": "The 4 methods with dispersion agree on the sign, and span 0.34 eV, or 19% of r²SCAN+rVV10's value. RPBE, without dispersion, has the same sign as r²SCAN+rVV10."}, {"quantity": "energy to take up the last ligand from another reagent", "definition": "[the surface with 2 acac on its Sn atom and 2 F fewer] + Sn(acac)₂ → [the surface with 3 acac on its Sn atom and 3 F fewer] + SnF(acac)", "eV": {"r²SCAN+rVV10": 0.31, "HSE06-D3(BJ)": 0.01, "rev-vdW-DF2": 0.24, "RPBE": -0.03}, "agreement": "The 3 methods with dispersion agree on the sign, and span 0.30 eV, or 97% of r²SCAN+rVV10's value."}, {"quantity": "energy of the whole removal from this site by that reagent", "definition": "[the starting surface] + 3 Sn(acac)₂ → [the surface without its Sn atom and 4 F] + SnF(acac)₃ + 3 SnF(acac)", "eV": {"r²SCAN+rVV10": 3.52, "HSE06-D3(BJ)": 3.17, "rev-vdW-DF2": 2.46, "RPBE": 0.63, "ωB97M-V": 3.41}, "agreement": "The 4 methods with dispersion agree on the sign, and span 1.06 eV, or 30% of r²SCAN+rVV10's value. RPBE, without dispersion, has the same sign as r²SCAN+rVV10."}], "notes": ["In the search for the surface with 3 acac on its Sn atom and 3 F fewer, the learned potential met a form 0.76 eV below the given one, in which a ligand was no longer bonded to the reacting atom, and which DFT didn't calculate. That form was passed over, so the state may be metastable.", "With 3 acac, the Sn atom has moved 4.6 Å from its site, and is already partly removed."], "states": {"about": "All of these are r²SCAN+rVV10's, unless a key names another method. An atom's number is its place in the cell, and a bonded neighbour is any atom within about 1.3 times the sum of the covalent radii. A slab's gap and edges are those of the whole thin slab at its k-points, surface states and underside included, so they aren't the material's own. Where a molecule has no bound empty level, its LUMO is a state of its box. The dipole is the whole cell's, and is positive where its positive end is on top. Numbers differ from state to state. Positions are those of the reacting atom, its ligands and their bonded neighbours, or of the atoms around a vacancy, with the vacuum along +z.", "each": [{"state": "the starting surface", "formula": "Sn₃₀F₁₂₀", "bonded_neighbours_Å": {"Sn13": "F79 1.87, F80 1.89, F78 2.03, F83 2.03, F117 2.03, F92 2.03"}, "bonds_that_tie_it_to_the_surface_Å": {"Sn13": [2.03, 2.03, 2.03, 2.03]}, "bader_charges_e": {"Sn13": 2.87}, "gap_eV": {"r²SCAN+rVV10": 4.47, "HSE06-D3(BJ)": 5.94}, "band_edges_from_the_vacuum_eV": {"r²SCAN+rVV10": {"highest_filled": -11.32, "lowest_empty": -6.85}, "HSE06-D3(BJ)": {"highest_filled": -12.55, "lowest_empty": -6.61}}, "dipole_e_Å": 0.0, "positions_Å": "Sn13 6.42 0.00 15.54; F78 7.06 1.93 15.56; F79 6.42 0.00 17.41; F80 6.42 0.00 13.65; F83 8.35 -0.64 15.56; F92 5.78 -1.93 15.56; F117 4.49 0.64 15.56"}, {"state": "the surface with 2 acac on its Sn atom and 2 F fewer", "formula": "Sn₃₀C₁₀H₁₄O₄F₁₁₈", "other_starts_relaxed_by_dft_lie_higher_by_eV": [0.0], "bonded_neighbours_Å": {"Sn13": "O155 2.10, O169 2.10, O149 2.10, O163 2.10, F91 2.22, F78 2.22, F82 2.27, F79 2.27"}, "bonds_that_tie_it_to_the_surface_Å": {"Sn13": [2.22, 2.22, 2.27, 2.27]}, "ligands'_bonds_to_metal_atoms_Å": ["acac: O149–Sn13 2.10, O155–Sn13 2.10", "acac: O163–Sn13 2.10, O169–Sn13 2.10"], "rise_from_its_starting_place_Å": 1.23, "bader_charges_e": {"Sn13": 2.72, "O149": -1.21, "O155": -1.21, "O163": -1.21, "O169": -1.21, "sum over the ligands": -1.07}, "gap_eV": {"r²SCAN+rVV10": 1.13, "HSE06-D3(BJ)": 1.88}, "dipole_e_Å": 1.79}, {"state": "the surface with 3 acac on its Sn atom and 3 F fewer", "formula": "Sn₃₀C₁₅H₂₁O₆F₁₁₇", "other_starts_relaxed_by_dft_lie_higher_by_eV": [0.1, 0.16, 0.17, 0.23], "bonded_neighbours_Å": {"Sn13": "O168 2.04, O176 2.04, O154 2.05, O148 2.06, O162 2.06, F69 2.07"}, "bonds_that_tie_it_to_the_surface_Å": {"Sn13": [2.07]}, "ligands'_bonds_to_metal_atoms_Å": ["acac: O148–Sn13 2.06, O154–Sn13 2.05", "acac: O162–Sn13 2.06, O168–Sn13 2.04", "acac: O176–Sn13 2.04, O182–Sn4 2.02"], "rise_from_its_starting_place_Å": 3.54, "bader_charges_e": {"Sn13": 2.67, "O148": -1.23, "O154": -1.21, "O162": -1.23, "O168": -1.2, "O176": -1.21, "O182": -1.22, "sum over the ligands": -1.57}, "gap_eV": {"r²SCAN+rVV10": 2.2, "HSE06-D3(BJ)": 2.97}, "band_edges_from_the_vacuum_eV": {"r²SCAN+rVV10": {"highest_filled": -5.88, "lowest_empty": -3.68}, "HSE06-D3(BJ)": {"highest_filled": -6.37, "lowest_empty": -3.4}}, "dipole_e_Å": 2.92, "positions_Å": "Sn4 10.15 -1.26 15.46; Sn13 7.79 2.57 19.08; F69 7.93 3.75 17.39; O148 7.56 1.57 20.86; C149 6.49 1.61 21.57; C150 6.64 1.03 22.94; C151 5.27 2.12 21.15; C152 4.95 2.61 19.88; C153 3.58 3.10 19.60; O154 5.76 2.64 18.87; H155 7.42 1.58 23.47; H156 6.99 0.00 22.85; H157 5.72 1.05 23.51; H158 4.46 2.12 21.88; H159 2.95 3.08 20.49; H160 3.13 2.47 18.82; H161 3.64 4.10 19.18; O162 7.48 4.41 19.95; C163 8.31 5.40 19.84; C164 7.69 6.74 20.01; C165 9.67 5.24 19.63; C166 10.34 4.02 19.57; C167 11.83 3.99 19.66; O168 9.77 2.86 19.49; H169 7.01 6.92 19.17; H170 8.43 7.53 20.03; H171 7.09 6.75 20.92; H172 10.28 6.14 19.58; H173 12.14 4.44 20.62; H174 12.26 4.61 18.87; H175 12.21 2.98 19.58; O176 8.32 0.81 18.19; C177 7.71 -0.32 18.33; C178 6.23 -0.37 18.31; C179 8.42 -1.51 18.56; C180 9.75 -1.81 18.31; C181 10.44 -2.94 18.98; O182 10.49 -1.15 17.46; H183 5.80 0.14 19.17; H184 5.87 -1.40 18.28; H185 5.88 0.14 17.40; H186 7.83 -2.31 19.00; H187 10.74 -3.69 18.25; H188 9.83 -3.40 19.75; H189 11.37 -2.56 19.42"}, {"state": "Hacac", "formula": "C₅H₈O₂", "bonded_neighbours_Å": {"H1": "O8 1.03"}, "bader_charges_e": {"H1": 0.65, "O8": -1.2}}, {"state": "HF", "formula": "HF", "bonded_neighbours_Å": {"H1": "F2 0.92"}, "bader_charges_e": {"H1": 0.72, "F2": -0.72}}, {"state": "the surface without its Sn atom and 4 F", "formula": "Sn₂₉F₁₁₆", "other_starts_relaxed_by_dft_lie_higher_by_eV": [0.0, 0.07, 0.16], "bonded_neighbours_Å": {"F82": "Sn4 1.90", "F78": "Sn21 1.90", "F77": "Sn10 1.86", "F79": "Sn20 1.90", "Sn21": "F113 1.88, F78 1.90, F114 1.92, F123 2.08, F112 2.10, F143 2.13", "Sn15": "F92 1.86, F93 1.88, F102 2.00, F124 2.01, F91 2.04", "Sn10": "F77 1.86, F70 1.88, F67 2.00, F68 2.01, F69 2.04", "Sn20": "F105 1.89, F79 1.90, F111 2.02, F75 2.03, F99 2.04, F110 2.04"}, "gap_eV": {"r²SCAN+rVV10": 3.42, "HSE06-D3(BJ)": 4.88}, "dipole_e_Å": 0.05, "positions_Å": "Sn10 7.72 16.62 15.20; Sn15 5.11 9.08 15.18; Sn20 5.14 15.41 11.73; Sn21 2.71 14.12 15.61; F77 7.22 15.30 16.40; F78 4.50 13.52 15.63; F79 5.30 15.49 13.62; F82 8.34 12.18 15.63"}, {"state": "SnF(acac)₃", "formula": "SnC₁₅H₂₁O₆F", "other_starts_relaxed_by_dft_lie_higher_by_eV": [0.01], "bonded_neighbours_Å": {"Sn1": "F2 1.93, O3 2.06, O23 2.14, O9 2.16, O31 2.16, O17 2.17, O37 2.18"}, "bader_charges_e": {"Sn1": 2.7, "F2": -0.74, "O3": -1.22, "O9": -1.21, "O17": -1.23, "O23": -1.22, "O31": -1.23, "O37": -1.24}, "homo_lumo_gap_eV": {"r²SCAN+rVV10": 3.55, "HSE06-D3(BJ)": 4.37}, "positions_Å": "Sn1 10.71 10.45 9.55; F2 10.85 11.28 7.81; O3 10.68 9.42 11.34; C4 9.76 8.62 11.77; C5 10.19 7.83 12.97; C6 8.49 8.47 11.25; C7 7.97 9.20 10.17; C8 6.56 8.95 9.72; O9 8.59 10.07 9.50; H10 9.40 7.19 13.35; H11 10.52 8.52 13.75; H12 11.06 7.22 12.70; H13 7.84 7.76 11.74; H14 6.00 8.34 10.43; H15 6.59 8.43 8.76; H16 6.05 9.90 9.56; O17 9.61 12.26 10.04; C18 10.07 13.44 9.98; C19 9.05 14.50 9.69; C20 11.40 13.79 10.19; C21 12.34 12.84 10.61; C22 13.71 13.27 11.04; O23 12.12 11.59 10.69; H24 8.67 14.35 8.68; H25 9.46 15.51 9.78; H26 8.20 14.39 10.37; H27 11.69 14.83 10.14; H28 13.84 14.35 11.00; H29 14.45 12.78 10.41; H30 13.89 12.91 12.06; O31 12.70 9.71 9.19; C32 13.13 9.08 8.17; C33 14.60 9.22 7.90; C34 12.34 8.28 7.33; C35 11.00 8.03 7.60; C36 10.23 7.06 6.76; O37 10.34 8.55 8.56; H38 14.95 8.56 7.11; H39 15.15 9.04 8.82; H40 14.79 10.26 7.60; H41 12.80 7.79 6.49; H42 10.85 6.57 6.01; H43 9.41 7.59 6.26; H44 9.77 6.30 7.40"}, {"state": "SnF₄", "formula": "SnF₄", "bonded_neighbours_Å": {"Sn1": "F5 1.88, F4 1.88, F2 1.88, F3 1.88"}, "bader_charges_e": {"Sn1": 2.72, "F5": -0.68}}, {"state": "Sn(acac)₂", "formula": "SnC₁₀H₁₄O₄", "bonded_neighbours_Å": {"Sn1": "O8 2.15, O22 2.15, O2 2.26, O16 2.26"}, "bader_charges_e": {"Sn1": 1.45, "O22": -1.25}}, {"state": "SnF(acac)", "formula": "SnC₅H₇O₂F", "bonded_neighbours_Å": {"Sn1": "F2 1.96, O9 2.13, O3 2.13"}, "bader_charges_e": {"Sn1": 1.44, "F2": -0.76, "O9": -1.25}}]}, "notes_on_the_results": {"doubts": ["In the surface with 3 acac on its Sn atom and 3 F fewer the ligands come within 2.4 Å of their periodic images, so its energy is that of a crowded layer."]}, "run_times": ["r²SCAN+rVV10 relaxation in our DFT code, with the learned potential PET-MAD choosing the steps, 17 runs (145 to 189 atoms): 55 to 365 s each on 16 vCPUs (AMD EPYC, AMD EPYC 9755, Intel Xeon).", "r²SCAN+rVV10 single point in our DFT code, with a search for lower electronic states, 17 runs (145 to 189 atoms): 74 to 276 s each on 16 vCPUs (AMD EPYC, AMD EPYC 9755, Intel Xeon).", "search for low forms with the learned potential PET-MAD and D3(BJ), 9 runs (145 to 189 atoms): 1,946 to 9,132 s each on 16 vCPUs (AMD EPYC, Intel Xeon).", "search for low forms with the learned potential PET-MAD and D3(BJ) (150 atoms): 3,029 s on 32 vCPUs (AMD EPYC).", "rev-vdW-DF2 single point in our DFT code, with a search for lower electronic states, 5 runs (145 to 189 atoms): 54 to 233 s each on 16 vCPUs (AMD EPYC, AMD EPYC 9755, Intel Xeon).", "RPBE single point in our DFT code, with a search for lower electronic states, 5 runs (145 to 189 atoms): 41 to 170 s each on 16 vCPUs (AMD EPYC, AMD EPYC 9755).", "HSE06-D3(BJ) single point in our DFT code, with a search for lower electronic states, 2 runs (145 to 150 atoms): 19 to 20 s each on one H200.", "ωB97M-V single point in our DFT code, with a search for lower electronic states, 2 runs (145 to 150 atoms): 34 to 40 s each on one H200.", "HSE06-D3(BJ) single point in our DFT code, with a search for lower electronic states, 2 runs (145 to 176 atoms): 587 to 653 s each on 16 vCPUs (Intel Xeon, Intel Xeon 6975P-C).", "HSE06-D3(BJ) single point in our DFT code, with a search for lower electronic states (189 atoms): 24 s on one H100.", "ωB97M-V single point in our DFT code, with a search for lower electronic states (189 atoms): 66 s on one H100.", "search for a molecule's low forms with the learned potential OrbMol-v2, 6 runs (2 to 44 atoms): 13 to 932 s each on 8 vCPUs (AMD EPYC).", "r²SCAN+rVV10 relaxation of a molecule in our DFT code, with the learned potential OrbMol-v2 choosing the steps, 7 runs (2 to 44 atoms): 12 to 823 s each on 16 vCPUs (AMD EPYC, Intel Xeon).", "r²SCAN+rVV10 single point of a molecule in our DFT code, with a search for lower electronic states, 4 runs (2 to 16 atoms): 32 to 53 s each on 8 vCPUs (AMD EPYC).", "rev-vdW-DF2 single point of a molecule in our DFT code, with a search for lower electronic states, 4 runs (2 to 16 atoms): 18 to 34 s each on 8 vCPUs (AMD EPYC).", "RPBE single point of a molecule in our DFT code, with a search for lower electronic states, 4 runs (2 to 16 atoms): 9 to 20 s each on 8 vCPUs (AMD EPYC).", "HSE06-D3(BJ) single point of a molecule in our DFT code, with a search for lower electronic states, 4 runs (5 to 29 atoms): 10 to 19 s each on one H200.", "ωB97M-V single point of a molecule in our DFT code, with a search for lower electronic states, 4 runs (5 to 29 atoms): 13 to 29 s each on one H200.", "HSE06-D3(BJ) single point of a molecule in our DFT code, with a search for lower electronic states (2 atoms): 19 s on 8 vCPUs (AMD EPYC).", "ωB97M-V single point of a molecule in our DFT code, with a search for lower electronic states (2 atoms): 66 s on 8 vCPUs (AMD EPYC).", "r²SCAN+rVV10 single point of a molecule in our DFT code, with a search for lower electronic states, 3 runs (29 to 44 atoms): 47 to 251 s each on 16 vCPUs (AMD EPYC, Intel Xeon).", "rev-vdW-DF2 single point of a molecule in our DFT code, with a search for lower electronic states, 2 runs (29 to 44 atoms): 32 to 72 s each on 16 vCPUs (AMD EPYC, Intel Xeon).", "RPBE single point of a molecule in our DFT code, with a search for lower electronic states, 2 runs (29 to 44 atoms): 17 to 65 s each on 16 vCPUs (AMD EPYC, Intel Xeon).", "HSE06-D3(BJ) single point of a molecule in our DFT code, with a search for lower electronic states (44 atoms): 305 s on 16 vCPUs (Intel Xeon).", "a run of our DFT code that needed more memory (44 atoms): 106 s on 16 vCPUs (Intel Xeon).", "ωB97M-V single point of a molecule in our DFT code, with a search for lower electronic states (44 atoms): 681 s on 32 vCPUs (AMD EPYC 9755).", "ωB97M-V single point in our DFT code, with a search for lower electronic states (145 atoms): 1,337 s on 16 vCPUs (AMD EPYC).", "r²SCAN+rVV10 single point of the bulk crystal in our DFT code, with a search for lower electronic states (5 atoms): 7 s on 16 vCPUs (AMD EPYC).", "rev-vdW-DF2 single point of the bulk crystal in our DFT code, with a search for lower electronic states (5 atoms): 5 s on 16 vCPUs (AMD EPYC).", "RPBE single point of the bulk crystal in our DFT code, with a search for lower electronic states (5 atoms): 6 s on 16 vCPUs (AMD EPYC).", "HSE06-D3(BJ) single point of the bulk crystal in our DFT code, with a search for lower electronic states (5 atoms): 16 s on one H200.", "ωB97M-V single point of the bulk crystal in our DFT code, with a search for lower electronic states (5 atoms): 18 s on one H100."]}